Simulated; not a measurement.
{"material": "amorphous ZrSiO₄", "defect": "W in place of Zr", "method": "These results are calculated by density functional theory, in the hybrid HSE06 unless a key names another functional. The film is modelled by 6 periodic cells, with no surface, which were chosen from 8 for a low energy, a wide gap and few dangling bonds. First the learned potential PET-MAD-S 1.6 quenched them from the melt at about 70 K/ps, with springs to keep hot anions from pairing. r²SCAN then aged each by keeping whichever of over 100 local disturbances lowered it, and r²SCAN+rVV10 relaxed it to zero stress. Plain r²SCAN then relaxed its atoms once more. Each site is a random Zr atom of a cell. The film only relaxes about the defect, and isn't melted or annealed with it, so an impurity that was there during growth may be bonded otherwise. Our plane-wave PAW DFT code relaxed each charge at fixed volume and spin, first in r²SCAN (500 eV) from distorted starts and from the neighbouring charges' structures, and then in HSE06 (450 eV) from the best of those, at Γ. Spin–orbit coupling and zero-point motion are left out. Charged cells have Kumagai and Oba's correction, and vertical levels that of Gake et al., both in our own code, with the film's dielectric constants from perturbation theory in r²SCAN, at Γ in one to three of its cells.", "known_error": "In our tests, mostly on vacancies, H and main-group guests in oxides and nitrides, a site's thermodynamic level in HSE06 moved by 0.05 eV in VASP at the same structures (root mean square), by 0.2 in a cell four times as large, and by 0.2 with 60% more starts, which moved a mean of six sites by 0.1. Most hardly moved, and a few by 1 eV or more. Those starts moved HSE06's vertical levels by 0.4 eV, and formation energies in both HSE06 and r²SCAN by 0.2, apart from two sites in Si₃N₄. Where we compared them, HSE06's gaps of such cells lay from about 1.5 eV under measured ones (SiO₂ and AlN) to about 1 over (Nb₂O₅), so whether a level near an edge is in a real film's gap isn't settled.", "check_against_measurements": "In HSE06, eleven vertical levels in amorphous oxides were 0.9 eV from measured absorption, photoemission and detrapping energies (root mean square), which misses our bar of 0.6, though an absorption also has the attraction that these leave out. The error in a change was 1.2 eV, against 2.1 for predicting none. HSE06's thermodynamic levels in two silicate glasses failed against redox potentials in melts: under 80% of pairs were in order, and changes were worse than predicting none. A melt compensates each charge and these cells don't, and the errors follow the defect's charge, by about 1 eV for each unit.", "definitions": "A level is the Fermi level at which two relaxed charges are equal in energy, whatever barrier lies between them. A vertical level keeps the atoms of its first charge, and has no attraction between electron and hole. Each method's edges are its own highest filled and lowest empty levels of the same cell with nothing added. They can be tail states, and they and the film's own traps can lie on the miscoordinated atoms that a fast quench leaves. U is the level at which a charge gains an electron less that at which it loses one. It is given only at sites where every carrier is on or beside the defect, and the spin on the W changes in both steps with no bond between anions made or broken, so its mean needn't be the difference of the mean levels. A carrier counts as spread if under about half of it lies in a sphere of 15 atoms' volume. So small a cell can't hold a shallow, hydrogen-like state. A state with no unpaired electron is spin-restricted. Each method has its own state of each charge, which is the lowest that it found, except that one with a spread carrier has to be 0.7 eV lower to count, and one with a carrier trapped elsewhere 0.5 eV. Charges that weren't tried can be lower, as the film itself can trap further carriers. A bond is any contact within 0.45 Å of the covalent radii's sum that no third atom bridges at over 80°. Formation energies have the Fermi level at the method's own valence edge, and exchange atoms with bcc W and ω-Zr. They leave out what the glass itself gained, where undoing the defect shows a gain. If the W held all the change, its formal valence would be the charge plus 4. An atom's spin or share is that in its Voronoi cell.", "charges_tried": ["+2", "+1", "0", "−1"], "site": "3 of 6", "place_angstrom": [0.13, 6.18, 1.83], "bonds_of_the_Zr_that_was_there_in_r2scan": "O at 1.91, O at 2.02, O at 2.13, O at 2.15, O at 2.21, O at 2.24 Å", "the_host_cells_atoms_by_number_of_bonds_in_r2scan": {"O": {"2": 35, "3": 36, "4": 1}, "Si": {"4": 18}, "Zr": {"5": 2, "6": 12, "7": 4}}, "structure_before_relaxing_made_from_the_r2scan_host": {"lattice_angstrom": [[10.848, -0.002, -0.094], [0.002, 11.508, -0.171], [-0.094, -0.176, 11.243]], "positions_angstrom": {"O1": [0.78, 3.13, 5.16], "O2": [8.02, 4.83, 6.69], "O3": [3.99, 6.51, 6.01], "O4": [7.89, 0.67, 5.81], "O5": [2.69, 11.34, 8.39], "O6": [3.62, 6.67, 0.74], "O7": [9.21, 7.22, 9.17], "O8": [5.0, 9.96, 8.96], "O9": [8.06, 8.43, 2.76], "O10": [6.27, 6.5, 0.48], "O11": [8.39, 2.78, 8.98], "O12": [2.01, 3.77, 9.98], "O13": [9.93, 1.72, 6.6], "O14": [1.41, 6.09, 8.55], "O15": [4.26, 0.64, 5.85], "O16": [6.31, 8.15, 7.55], "O17": [3.59, 4.4, 3.79], "O18": [5.92, 10.49, 6.37], "O19": [2.33, 8.51, 7.72], "O20": [8.98, 3.4, 0.19], "O21": [10.34, 4.21, 2.33], "O22": [10.35, 4.62, 9.74], "O23": [9.97, 0.84, 4.06], "O24": [1.38, 7.99, 1.55], "O25": [10.65, 4.18, 7.25], "O26": [-0.04, 9.41, 8.21], "O27": [10.43, 7.43, 3.07], "O28": [1.72, 0.41, 10.93], "O29": [10.73, 1.99, 9.95], "O30": [5.35, 2.07, 4.16], "O31": [4.7, 7.31, 9.29], "O32": [9.02, 5.8, 1.0], "O33": [6.46, 0.85, 8.43], "O34": [1.26, 10.71, 3.89], "O35": [2.81, 1.86, 3.83], "O36": [6.04, 3.16, 10.44], "O37": [8.55, 5.71, 4.28], "O38": [10.49, 9.04, 5.04], "O39": [7.59, 8.79, 5.36], "O40": [4.85, 2.76, 1.59], "O41": [5.09, 6.25, 2.82], "O42": [9.86, 6.91, 6.44], "O43": [4.05, 2.05, 8.38], "O44": [5.1, 8.67, 1.5], "O45": [7.59, 5.12, 9.41], "O46": [1.25, 6.22, -0.11], "O47": [9.02, -0.09, 9.77], "O48": [3.81, 4.74, 8.21], "O49": [2.45, 8.43, 10.49], "O50": [1.62, 5.68, 3.09], "O51": [8.16, 10.02, 7.68], "O52": [7.44, 3.96, 2.23], "O53": [3.29, 8.52, 3.32], "O54": [0.8, 0.64, 2.0], "O55": [7.84, 10.41, 0.95], "O56": [4.06, 1.56, -0.35], "O57": [8.59, 3.05, 4.76], "O58": [6.32, 4.44, 4.81], "O59": [9.15, 1.08, 1.29], "O60": [1.45, 2.14, 7.64], "O61": [3.57, 10.86, 1.86], "O62": [10.12, 10.1, 2.32], "O63": [6.59, 1.1, 0.5], "O64": [7.26, 12.07, 2.9], "O65": [7.05, 8.5, 10.0], "O66": [6.07, 3.52, 7.81], "O67": [5.33, 10.14, 3.67], "O68": [1.95, 2.95, 1.56], "O69": [1.73, 7.52, 5.07], "O70": [9.23, 8.39, 0.35], "O71": [3.9, 3.2, 6.08], "O72": [0.03, 9.95, 10.64], "Si73": [4.3, 9.6, 2.57], "Si74": [7.0, 9.33, 6.71], "Si75": [9.64, 3.15, 10.04], "Si76": [2.3, 7.48, 0.33], "Si77": [6.91, 3.65, 9.17], "Si78": [5.07, 7.05, 1.38], "Si79": [0.38, 2.84, 6.69], "Si80": [5.72, 8.52, 9.04], "Si81": [8.79, 9.31, 1.65], "Si82": [0.07, 11.42, 3.08], "Si83": [4.45, 3.42, 7.59], "Si84": [8.87, 4.24, 1.58], "Si85": [7.67, 0.48, 1.53], "Si86": [1.13, 5.06, 9.76], "Si87": [9.09, 1.59, 5.17], "Si88": [3.94, 2.0, 4.99], "Si89": [7.89, 4.5, 5.12], "Si90": [5.47, 2.21, 0.18], "Zr91": [10.52, 0.35, 11.28], "Zr92": [8.9, 7.65, 4.44], "Zr93": [1.15, 8.77, 3.56], "Zr94": [3.38, 6.45, 4.18], "Zr95": [7.85, 6.7, 10.78], "Zr96": [2.25, 1.83, 9.44], "Zr97": [9.21, 9.27, 9.5], "Zr98": [3.42, 6.66, 7.9], "Zr99": [1.64, 3.61, 3.38], "Zr100": [9.36, 5.58, 7.84], "Zr101": [8.28, 0.62, 8.04], "Zr102": [1.72, 9.8, 9.26], "Zr103": [4.66, 0.03, 7.9], "Zr104": [5.54, 4.06, 3.07], "Zr105": [2.9, 1.21, 1.49], "Zr106": [0.54, 8.17, 6.65], "Zr107": [6.13, 11.68, 4.51], "W108": [0.13, 6.18, 1.83]}}, "gap_in_hse06_ev": 5.61, "gap_in_r2scan_ev": 4.39, "levels": [{"charges": "+2/+1", "above_valence_edge_in_hse06_ev": 3.24, "below_conduction_edge_in_hse06_ev": 2.37, "above_valence_edge_in_r2scan_ev": 2.48}, {"charges": "+1/0", "above_valence_edge_in_hse06_ev": 3.53, "below_conduction_edge_in_hse06_ev": 2.08, "above_valence_edge_in_r2scan_ev": 2.95}, {"charges": "0/−1", "above_valence_edge_in_hse06_ev": 4.48, "below_conduction_edge_in_hse06_ev": 1.13, "above_valence_edge_in_r2scan_ev": 3.64}], "vertical_levels": [{"from_charge": "+2", "to_charge": "+1", "above_valence_edge_in_hse06_ev": 4.58, "below_conduction_edge_in_hse06_ev": 1.03}, {"from_charge": "+1", "to_charge": "+2", "above_valence_edge_in_hse06_ev": 1.85, "below_conduction_edge_in_hse06_ev": 3.76}, {"from_charge": "+1", "to_charge": "0", "above_valence_edge_in_hse06_ev": 5.47, "below_conduction_edge_in_hse06_ev": 0.14}, {"from_charge": "0", "to_charge": "+1", "above_valence_edge_in_hse06_ev": 2.14, "below_conduction_edge_in_hse06_ev": 3.47}, {"from_charge": "0", "to_charge": "−1", "above_valence_edge_in_hse06_ev": 5.69, "below_conduction_edge_in_hse06_ev": -0.08, "notes_on_hse06": ["Here it lies within the conduction band."]}, {"from_charge": "−1", "to_charge": "0", "above_valence_edge_in_hse06_ev": 3.26, "below_conduction_edge_in_hse06_ev": 2.35}], "u_by_charge_in_hse06_ev": {"+1": 0.29, "0": 0.95}, "states_in_hse06": [{"charge": "+2", "unpaired_electrons": 0, "lowest_of_the_charges_tried_at_fermi_levels": "below 3.24 eV", "formation_energy_in_r2scan_ev": 0.7, "correction_included_in_hse06_ev": 0.5, "bonds_of_the_added_W": "O at 1.74, O at 1.75, O at 1.83, O at 1.92, O at 1.98 Å", "other_minima": [{"uncorrected_energy_over_this_in_hse06_ev": 0.33, "unpaired_electrons": 0}], "unpaired_electrons_tried_in_either_method": [0], "starts": {"HSE06": 2, "r²SCAN": 9}, "largest_force_ev_per_angstrom": 0.03, "relaxed_positions_of_atoms_that_moved_over_0.15_angstrom": {"O1": [0.63, 3.15, 5.08], "O2": [7.9, 4.96, 6.48], "O3": [4.27, 6.64, 6.14], "O12": [1.94, 3.79, 9.84], "O14": [1.43, 6.1, 8.32], "O15": [4.35, 0.73, 5.96], "O17": [3.44, 4.59, 3.76], "O20": [8.94, 3.64, 0.03], "O21": [9.76, 3.68, 2.48], "O22": [10.34, 4.67, 9.57], "O24": [1.54, 8.09, 1.63], "O25": [10.44, 4.17, 7.13], "O26": [0.0, 9.16, 8.18], "O27": [10.46, 7.24, 3.16], "O32": [9.32, 5.96, 1.02], "O35": [2.83, 1.85, 4.04], "O37": [8.89, 5.55, 4.1], "O38": [10.64, 8.87, 5.1], "O40": [4.66, 2.64, 1.53], "O46": [1.29, 6.32, -0.33], "O50": [0.97, 5.24, 2.54], "O52": [7.15, 3.53, 1.96], "O53": [3.39, 8.54, 3.48], "O54": [0.6, 0.49, 1.94], "O55": [8.18, 10.57, 1.04], "O58": [6.47, 4.62, 4.43], "O59": [8.84, 1.48, 1.29], "O62": [10.23, 9.88, 2.45], "O63": [6.4, 0.91, 0.56], "O68": [1.85, 2.72, 1.68], "O69": [1.8, 7.2, 4.97], "Si82": [0.11, 11.27, 3.12], "Si84": [8.6, 3.1, 1.51], "Si85": [7.53, 0.48, 1.61], "Si86": [1.14, 5.16, 9.64], "Si88": [3.99, 2.07, 5.12], "Si89": [7.94, 4.44, 4.97], "Zr92": [9.0, 7.78, 4.6], "Zr93": [1.24, 8.64, 3.5], "Zr94": [3.67, 6.59, 4.36], "Zr98": [3.56, 6.71, 7.99], "Zr99": [1.76, 3.47, 3.45], "Zr100": [9.2, 5.55, 7.79], "Zr104": [5.4, 4.0, 2.95], "Zr105": [2.85, 1.08, 1.33], "Zr106": [0.69, 7.89, 6.71], "W108": [-0.75, 5.57, 2.62]}}, {"charge": "+1", "unpaired_electrons": 1, "carriers": "on or beside the defect", "lowest_of_the_charges_tried_at_fermi_levels": "above 3.24 eV and below 3.53 eV", "formation_energy_in_r2scan_ev": 3.18, "correction_included_in_hse06_ev": 0.11, "bonds_of_the_added_W": "O at 1.76, O at 1.85, O at 1.91, O at 1.99, O at 2.02 Å", "atoms_with_most_spin": [{"atom": "W108", "spin": 0.72}], "other_minima": [{"uncorrected_energy_over_this_in_hse06_ev": 0.07, "unpaired_electrons": 1}], "unpaired_electrons_tried_in_either_method": [1], "starts": {"HSE06": 2, "r²SCAN": 9}, "largest_force_ev_per_angstrom": 0.034, "relaxed_positions_of_atoms_that_moved_over_0.15_angstrom": {"O2": [7.98, 4.97, 6.52], "O3": [4.13, 6.59, 6.07], "O17": [3.45, 4.52, 3.73], "O20": [8.92, 3.62, 0.06], "O21": [10.03, 3.63, 2.43], "O22": [10.35, 4.63, 9.58], "O24": [1.54, 8.18, 1.57], "O25": [10.53, 4.19, 7.09], "O26": [-0.02, 9.26, 8.2], "O32": [9.27, 5.97, 1.02], "O37": [8.86, 5.61, 4.11], "O50": [1.04, 5.4, 2.95], "O52": [7.3, 3.56, 2.11], "O55": [8.14, 10.6, 0.95], "O58": [6.46, 4.62, 4.52], "O59": [8.9, 1.48, 1.35], "O63": [6.45, 1.0, 0.51], "O69": [1.74, 7.33, 4.98], "Si84": [8.74, 3.12, 1.59], "Zr92": [8.98, 7.82, 4.53], "Zr94": [3.52, 6.52, 4.29], "W108": [-0.77, 5.65, 2.64]}}, {"charge": "0", "unpaired_electrons": 2, "carriers": "on or beside the defect", "lowest_of_the_charges_tried_at_fermi_levels": "above 3.53 eV and below 4.48 eV", "formation_energy_in_r2scan_ev": 6.14, "bonds_of_the_added_W": "O at 1.86, O at 1.97, O at 1.98, O at 2.14, O at 2.16, O at 2.19 Å", "atoms_with_most_spin": [{"atom": "W108", "spin": 1.46}, {"atom": "O50", "spin": 0.11, "from_the_added_atom_angstrom": 2.0, "bonds": "W at 1.98, Zr at 2.10, Zr at 2.14 Å"}], "unpaired_electrons_tried_in_either_method": [0, 2], "starts": {"HSE06": 1, "r²SCAN": 13}, "largest_force_ev_per_angstrom": 0.021, "relaxed_positions_of_atoms_that_moved_over_0.15_angstrom": {"O9": [8.09, 8.31, 2.65], "O21": [10.32, 4.36, 2.37], "O27": [10.48, 7.29, 3.06], "O32": [9.11, 5.93, 0.93], "O46": [1.22, 6.1, -0.01], "O49": [2.38, 8.3, 10.43], "O52": [7.44, 4.16, 2.23], "O55": [7.6, 10.42, 1.12], "O64": [7.3, 12.23, 2.95], "O70": [9.12, 8.59, 0.22], "Si84": [8.86, 4.41, 1.57], "Zr99": [1.76, 3.66, 3.48], "W108": [0.24, 6.08, 1.89]}}, {"charge": "−1", "unpaired_electrons": 3, "carriers": "on or beside the defect", "lowest_of_the_charges_tried_at_fermi_levels": "above 4.48 eV", "formation_energy_in_r2scan_ev": 9.78, "correction_included_in_hse06_ev": 0.16, "bonds_of_the_added_W": "O at 1.96, O at 2.04, O at 2.12, O at 2.14, O at 2.16, O at 2.25 Å", "atoms_with_most_spin": [{"atom": "W108", "spin": 2.19}, {"atom": "O21", "spin": 0.12, "from_the_added_atom_angstrom": 2.1, "bonds": "Si at 1.63, W at 2.12, Zr at 2.45 Å"}, {"atom": "O50", "spin": 0.12, "from_the_added_atom_angstrom": 2.0, "bonds": "W at 2.04, Zr at 2.08, Zr at 2.09 Å"}, {"atom": "O27", "spin": 0.12, "from_the_added_atom_angstrom": 2.0, "bonds": "W at 1.96, Zr at 1.99, Zr at 2.06 Å"}], "other_minima": [{"uncorrected_energy_over_this_in_hse06_ev": 0.35, "unpaired_electrons": 1}], "unpaired_electrons_tried_in_either_method": [1, 3], "starts": {"HSE06": 2, "r²SCAN": 14}, "largest_force_ev_per_angstrom": 0.009, "relaxed_positions_of_atoms_that_moved_over_0.15_angstrom": {"O9": [8.12, 8.26, 2.65], "O16": [6.39, 8.17, 7.4], "O21": [10.29, 4.31, 2.46], "O27": [10.52, 7.23, 3.28], "O31": [4.76, 7.28, 9.14], "O39": [7.68, 8.95, 5.23], "O50": [1.8, 5.82, 3.12], "O52": [7.44, 4.13, 2.22], "O55": [7.59, 10.4, 1.16], "O59": [9.09, 0.96, 1.21], "O64": [7.29, 12.24, 2.96], "O70": [9.12, 8.59, 0.23], "Si80": [5.78, 8.5, 8.89], "Si84": [8.9, 4.39, 1.62]}}]}